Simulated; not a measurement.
{"formula": "Tl2NbBr2Cl4", "space_group": "C2/m", "property": "effective masses", "method": {"name": "r²SCAN+rVV10 without spin–orbit coupling or phonons, as the bare bands' conductivity masses, averaged over each edge's carriers at 300 K", "program": "The DFT code and BoltzTraP2 26.3.1", "known_error": "We have no test on magnets or on bands as narrow as its holes', whose masses depend strongly on the functional, and whose real carriers often hop as small polarons."}, "notes": ["A carrier's mass is the harmonic mean over directions.", "The distance to the next band is the least at one k-point, among the states within 0.1 eV of the edge.", "Spin–orbit coupling on its heavy atoms can change the masses markedly.", "The moments are held in their order, which a real crystal may have lost at 300 K. Another order, even of nearly the same energy, can halve or double a heavy mass.", "Values are capped at 50 mₑ. A heavier mass is only rough, and the interpolation's noise can make it far too light.", "The remaining notes are on the crystal's structure and ground state.", "Without a U, the gap in r²SCAN+rVV10 of a compound with moments on an open d shell can be several times too narrow.", "r²SCAN+rVV10 can choose the wrong magnetic order, or give one to a crystal that really has none."], "caution": "Some of these results are doubtful; see the notes after them.", "values": {"electron_mass_mₑ": 2.2, "electron_masses_by_direction_mₑ": {"at 8° from a": 1.8, "along b": 2.3, "at 8° from the normal to the ab plane": 2.9}, "electron_density_of_states_mass_mₑ": 3.7, "effective_density_of_conduction_states_at_300_K_per_cm3": 1.8e+20, "distance_to_the_next_conduction_band_of_its_spin_eV": 0.0, "hole_mass_mₑ": 4.0, "hole_masses_by_direction_mₑ": {"along b": 2.6, "along a": 2.8, "normal to the ab plane": "over 50"}, "hole_density_of_states_mass_mₑ": 4.3, "effective_density_of_valence_states_at_300_K_per_cm3": 2.2e+20, "distance_to_the_next_valence_band_of_its_spin_eV": 1.84}, "structure": {"cell": {"a": 9.211, "b": 10.361, "c": 6.943, "beta": 130.82}, "sites": [["Tl", "4g", 0, 0.2641, 0], ["Nb", "2c", 0, 0, 0.5], ["Br", "4i", 0.2136, 0, 0.992], ["Cl", "4h", 0, 0.2357, 0.5], ["Cl", "4i", 0.2794, 0, 0.5491]], "relaxed_in": "r²SCAN+rVV10", "starting_structure": "a calculated one, made by putting other elements into a structure from the Materials Project or the Crystallography Open Database and relaxing it with the learned potential PET-OMat"}, "ground_state": {"method": "r²SCAN+rVV10", "program": "dft", "energy_above_hull_meV_per_atom": 0, "magnetic_order": "antiferromagnetic"}, "notes_on_the_results": {"notes": ["Holes: 2.61 mₑ along b, 2.78 along a and 69 normal to the ab plane, with a harmonic mean of 3.96. Their density-of-states mass, with all bands and valleys, is 4.30 mₑ. At the edge's own wavevector, the next band of its spin lies 1.91 eV lower. Among the states within 0.1 eV of the edge, that vertical distance falls to about 1.84 eV.", "The gap of these bands, 0.40 eV, is well under HSE06's, 1.46, so their edges may be other states than the real ones, or have other shapes.", "The magnetic cell is twice as large as the crystal's primitive cell. That folds the bands, so the next band can be the same one, brought from another wavevector."]}, "run_times": {"this_property": ["r²SCAN+rVV10 single point with band energies, 6 runs (18 atoms, 72 k-points, spin-polarised): from 24 s (bands at 14 k-points) to 2.1 min (bands at 320 k-points) on 16 vCPUs (Intel Xeon), summing to 8.2 min.", "BoltzTraP2, band interpolation and Boltzmann transport (18 atoms, 8 bands, 501 irreducible k-points): 12 s on 4 vCPUs (AMD EPYC).", "Together these used 2.2 vCPU-hours."]}}